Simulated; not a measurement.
{"title": "A matched pair for the selective deposition of Mn: Mn(EtCp)₂, with SiMe₃(NMe₂) as the inhibitor, on Cu(111) and on SiO₂", "precursor": "Mn(EtCp)₂ [bis(ethylcyclopentadienyl)manganese]", "inhibitor": "SiMe₃(NMe₂) [(dimethylamino)trimethylsilane]", "co-reactant": "H₂ [hydrogen]", "series": ["Selective deposition: each precursor, after SiMe₃(NMe₂) [(dimethylamino)trimethylsilane], on two surfaces. The first is bare Cu(111), and the second is amorphous SiO₂ with 4.1 OH per nm²"], "method": "Plane-wave PAW DFT, on periodic slabs. Learned potentials quenched any glass and proposed the poses and paths, and r²SCAN+rVV10 refined the lowest, so it gives the structures, bond lengths and charges. The other functionals' energies are single points on those structures, with hybrids only where the slab has a gap. A lower pose or path may exist, and only a few sorts of first reaction were searched. On a layer those were up to three sorts at what is left of the surface, and one attack on the inhibitor.", "known_errors": "Such calculations failed our test of whether they predict a measured selectivity. A kinetic rule, which we fixed beforehand, turned their energies into a call of growth on one surface, on the other, or with no selectivity. It was right for 22 of 50 published cases (44%), where always saying “no selectivity” is right for 25. Of the 25 selective cases it got 6 and had 3 backwards, and it called 9 of the other 25 selective. Where all the functionals agreed it was right for 19 of 38. On 24 further cases it got 11, as does that same guess. This tests the slabs, the energies and that rule together, and says nothing of any one energy's accuracy. The simpler comparisons of rates that are given here weren't tested themselves, and neither they nor the methods' agreement should be read as a forecast of whether or where a film grows. Each surface is one small, ideal patch, which is taken to stay as it is. A rate is that of the most reactive site that was found, however scarce, so a face with few such sites can seem as reactive as one with many. Steps, grain boundaries, dirt, later reactions, the precursor's decomposition in the gas and the growth of nuclei are left out, so a ratio of first steps' rates isn't a film's selectivity. This method's transition states missed our check against measurements: r²SCAN+rVV10 put 18 of 19, mostly of small molecules on silicon and metals, lower against the gas than experiments do, and was off by 0.38 eV on average (76% of their mean size, or 3.7 decades in a rate at 250 °C), and rev-vdW-DF2 by 0.30 eV (59%). A second check judged r²SCAN+rVV10's mean errors by pass marks that we fixed beforehand. Its measurements are mostly of small molecules, and its desorptions mostly of weakly bound ones, near 200 K. The 55 free-energy barriers to desorption from metals were 22% off, mostly too high, which passes, but is no better than guessing one value for all (rev-vdW-DF2 was 30% off, mostly too low, and misses). Without Au and Ag r²SCAN+rVV10's error is 32%, which would miss. The 31 on bare oxides and graphite were 18% off, which passes (rev-vdW-DF2 was 29% off, and misses). The 20 prefactors of desorption were 1.5 decades off, mostly too high, which only just passes, but is no better than guessing one value for all. The 16 free-energy barriers to a first reaction on metals were 26% off, mostly too low, which misses (rev-vdW-DF2 was 26% off, mostly too low, and misses). The 14 free-energy barriers to a layer's decomposition on metals were 51% off, mostly too high, which misses, and is no better than guessing one value for all (rev-vdW-DF2 was 50% off, and misses). The worst was four times too high, in a perfect layer that left its fragments no free site, and 3 more layers gave no value. The 10 chances that a precursor reacts at a collision were 4.2 decades off, too high in 8, which misses, and is no better than guessing one value for all (rev-vdW-DF2 was 4.0 decades off, too high in 8, and misses). About half of those references are our estimates from the dose that saturates a face, whereas the calculation is for its best site. The 12 chances that H₂ or CH₄ reacts at a collision with a metal were 1.6 decades off, too high in 12, which passes (rev-vdW-DF2 was 1.0 decades off, too high in 10, and passes). The 43 full layers' densities were 27% off, which misses. On metals the outcome was right for 42 of 43 molecules that react on heating, and 18 of 27 that leave whole, which misses. Another 5 of its slowest cases hadn't ended. No rate was checked for a precursor of Mo, Ru or Hf, on a native oxide, or for any precursor on a layer. The SiO₂ slab isn't in its lowest form. The values here count from the slab as it was prepared, unless they say otherwise.", "definitions": "Energies are electronic ones, in eV, with no zero-point term. A binding energy, a top and a reaction energy count from the surface and the molecule apart, and are negative where they lie lower. A reaction's top is its highest saddle, or what stands in for one, and its products may lie higher still. Its barrier is that top above the whole molecule's bound state, as it's given. No barrier was searched between that state and the gas or a path's start, so the desorption barrier is taken as the binding's size. A reaction's values are those of the site where its path was followed, and its product may lie lower at another. A table of the fastest reaction's rates takes each method's own fastest at each temperature. But on a layer each reaction's way in from the gas was followed too, and gives the top where it's the harder step. A layer's loss counts from the intact layer, with any co-reactant apart. It's that of one of the better-held molecules, so a weaker one may go sooner, and the last ones later. A method that has no value for it is given r²SCAN+rVV10's in the fates. Those and the uptakes are a freshly dosed layer's, before any co-reactant. A star marks what is bound to the surface, and ·H a molecule or ligand that has taken up a hydrogen.", "rates": {"about": "Rates are by transition-state theory, from each named method's energies on r²SCAN+rVV10's structures, with a value for each temperature. The spread is the range of the methods' logarithms. rev-vdW-DF2 and optB88-vdW are close kin, so their agreement shows little. Gases are ideal, with their translation, rigid rotation, symmetry number and spin. Calculated vibrations are r²SCAN+rVV10's harmonic ones, of the whole molecule and of the surface's light atoms that it engages. A small imaginary one counts as real, and any under 50 cm⁻¹ is raised to that. Estimated vibrations come from a rule of ours, which turns a gas's rigid motions into soft vibrations and is fitted to calculated ones, so their prefactors are only typical ones. On 919 calculated states, most of them outside that fit, it misses the free energy's thermal part by 12% on average (about 13-fold in a rate at 280 °C), and by far more with bulky ligands, so it's shifted to match a like calculated state where there is one. For a bulky precursor that is bonded or reacting on an insulator's layer, that shift instead comes from fits of ours to how tightly its structure is held, made on about 4,000 calculated states. With each face left out in turn, they miss those states' thermal part by 5% on average (about threefold in a rate at 250 °C). They're less sure in the most crowded states, and at a top that is no saddle. Every site is taken to cover 0.2 nm², to match the calculated one, to ignore its neighbours and to trap each molecule that strikes it while it's empty. Desorption follows from that by detailed balance. “At once” marks a constant over kT/h, about 10¹³ s⁻¹, where this theory fails and no spread is given. A reaction's rate is how fast an unreacted site is converted for good, if that were its only reaction. A product can fall back until its by-product leaves, or until a further step uses it up, which is assumed to take a second. Only the time that a site spends unreacted is counted, so a rate can exceed that step's. A layer's group that leaves as a molecule counts as lost only once it's in the gas. An H atom that splits off an arriving molecule on a metal is assumed not to return. The rate includes the wait for a molecule, so it can't exceed the collisions, and methods that all reach that limit may still differ on the barrier. Tunnelling, other conformers and a weakly bound molecule's free gliding are left out, so the spread isn't the whole error. These are single steps on an ideal face, and not rates of growth.", "celsius": [150, 250, 350], "pressures_Pa": {"precursor": 10, "inhibitor": 100, "co-reactant": 100}}, "surfaces": {"Cu(111)": {"is": "bare Cu(111)", "work_function_eV": {"r²SCAN+rVV10": 4.93}}, "SiO₂": {"is": "amorphous SiO₂ with 4.1 OH per nm²", "note": "This is one patch of 1.5 nm² of one glass, whose sites differ from each other and from other patches'. It has strained small rings, and hollows about 5 Å deep.", "slab's_band_edges_from_the_vacuum_eV": {"r²SCAN+rVV10": {"highest_filled": -8.15, "lowest_empty": -1.93}, "HSE06-D3(BJ)": {"highest_filled": -9.09, "lowest_empty": -1.75}}}}, "inhibitor_on_the_clean_surfaces": {"Cu(111)": {"cell": "0.88 nm², 64 atoms before the gas, 4×4 k-points and 510 eV", "whole_molecule": {"shortest_distances_Å": {"its N to the face's Cu": 2.36}, "its_most_stretched_bond": "Si–N, by 4%", "bader_charge_of_the_bound_molecule_e": 0.0, "binding_energy_eV": {"r²SCAN+rVV10": -0.93, "rev-vdW-DF2": -0.66, "optB88-vdW": -0.81, "spread": "0.27 eV (29%)"}, "vibrations": "calculated", "desorption": {"log10_prefactor_per_second_at_250_C": 18.0, "log10_rate_constant_per_second": {"r²SCAN+rVV10": [7.8, 9.7, 11.0], "rev-vdW-DF2": [11.0, 12.4, "at once"], "optB88-vdW": [9.2, 10.9, 12.0], "spread": [3.2, 2.7, null]}}}, "fastest_reaction_by_r²SCAN+rVV10_at_250_C": {"equation": "SiMe₃(NMe₂) → C₅H₁₄NSi* + H*, by C–H scission", "doubts": ["Some of these results are doubtful; see the notes after them."], "sort": "scission of one of its C–H bonds", "bader_charge_of_the_gas's_atoms_at_its_end_e": -0.26, "barrier_eV": {"r²SCAN+rVV10": 0.96, "rev-vdW-DF2": 0.87, "optB88-vdW": 0.94, "spread": "0.09 eV (9%)"}, "top_eV": {"r²SCAN+rVV10": 0.03, "rev-vdW-DF2": 0.21, "optB88-vdW": 0.13, "spread": "0.18 eV"}, "reaction_energy_eV": {"r²SCAN+rVV10": -0.37, "rev-vdW-DF2": -0.09}, "vibrations": "calculated", "log10_prefactor_per_second_at_250_C": 13.2, "notes_on_the_results": {"doubts": ["By r²SCAN+rVV10 at 250 °C its H could return within a second, so its rate holds only if that H is carried off."]}}, "log10_rate_of_the_fastest_reaction_per_site_per_second": {"r²SCAN+rVV10": [0.8, 0.7, 0.7], "rev-vdW-DF2": [-1.3, -1.0, -0.8], "optB88-vdW": [-0.3, -0.2, -0.1], "spread": [1.7, 1.5]}, "other_reactions": [{"equation": "SiMe₃(NMe₂) → SiMe₃* + NMe₂*", "r²SCAN+rVV10": {"reaction_energy_eV": -0.45}}]}, "SiO₂": {"cell": "1.45 nm², 101 atoms before the gas, 1×1 k-points and 540 eV", "whole_molecule": {"shortest_distances_Å": {"its N to the face's H": 1.61}, "its_most_stretched_bond": "Si–N, by 3%", "bader_charge_of_the_bound_molecule_e": 0.12, "binding_energy_eV": {"r²SCAN+rVV10": -1.08, "rev-vdW-DF2": -1.06, "optB88-vdW": -1.3, "HSE06-D3(BJ)": -1.18, "ωB97M-V": -1.06, "spread": "0.24 eV (22%)"}, "vibrations": "calculated", "desorption": {"log10_prefactor_per_second_at_250_C": 18.4, "log10_rate_constant_per_second": {"r²SCAN+rVV10": [6.5, 8.8, 10.3], "rev-vdW-DF2": [6.8, 9.0, 10.5], "optB88-vdW": [4.0, 6.7, 8.6], "HSE06-D3(BJ)": [5.4, 7.9, 9.6], "ωB97M-V": [6.9, 9.1, 10.6], "spread": [2.4, 2.0]}}}, "fastest_reaction_by_r²SCAN+rVV10_at_250_C": {"equation": "O–H* + SiMe₃(NMe₂) → O–SiMe₃* + HNMe₂", "doubts": ["Some of these results are doubtful; see the notes after them."], "sort": "exchange of its NMe₂ with the face's O–H", "lengths_at_its_top_Å": {"O–H, parting": 2.16, "H–N, forming": 1.02, "Si–O, forming": 1.93}, "reaction_energy_with_the_by_product_in_the_gas_eV": {"r²SCAN+rVV10": -0.99, "rev-vdW-DF2": -0.92, "optB88-vdW": -1.02, "HSE06-D3(BJ)": -1.01, "ωB97M-V": -1.0, "spread": "0.10 eV (10%)"}, "desorption_barrier_of_the_by_product_eV": {"r²SCAN+rVV10": 0.51, "rev-vdW-DF2": 0.47, "optB88-vdW": 0.66, "HSE06-D3(BJ)": 0.54, "ωB97M-V": 0.54, "spread": "0.19 eV (37%)"}, "vibrations": "calculated", "log10_prefactor_per_second_at_250_C": 12.1, "notes_on_the_results": {"doubts": ["An approximate top stands in for its transition state, so its rate is rough.", "Its top is a saddle that a separate search of ours found, and wasn't converged again here."]}}, "log10_rate_of_the_fastest_reaction_per_site_per_second": {"r²SCAN+rVV10": [4.4, 3.3, 2.6], "rev-vdW-DF2": [3.8, 2.8], "optB88-vdW": [5.2, 5.1, 4.4], "HSE06-D3(BJ)": [3.3, 2.6], "ωB97M-V": [4.8, 3.7]}}}, "inhibitor_layers": {"Cu(111)": {"form": "a layer of SiC₅H₁₄N from SiMe₃(NMe₂), held by C–Cu bonds (SiMe₃(NMe₂) → SiC₅H₁₄N* + ½ H₂)", "height_Å": 6.2, "bonds_to_the_face": {"C–Cu": {"for_each_molecule": 1.5, "mean_Å": 2.17}, "N–Cu": {"for_each_molecule": 0.2, "mean_Å": 2.19}}, "share_of_the_face_hidden_from_above": 0.98, "widest_opening_from_above_Å": 0.5, "widest_opening_with_one_missing_Å": 5.2, "energy_of_adding_the_first_eV": {"r²SCAN+rVV10": -0.1, "rev-vdW-DF2": 0.21, "optB88-vdW": 0.15, "spread": "0.31 eV (310%)"}, "notes_on_the_results": {"doubts": ["By r²SCAN+rVV10 this form wouldn't be taken up in 100 s at 100 Pa and then stay for a second, between 100 and 300 °C, so the layer may not form.", "At 200 °C, with the inhibitor at 100 Pa and what it gives off at 0.1 Pa, this layer's free energy is about 2.2 eV a cell above that of the clean face, by r²SCAN+rVV10 and a lone molecule's thermal terms. So it would fill only with more of the inhibitor, or less of that gas."]}}, "SiO₂": {"form": "a layer of SiC₃H₉ from SiMe₃(NMe₂), held by Si–O bonds, in place of some of the face's H (SiMe₃(NMe₂) + H* → SiC₃H₉* + C₂H₇N)", "molecules_in_the_cell": 4, "molecules_per_nm2": 2.8, "height_Å": 3.1, "bonds_to_the_face": {"Si–O": {"for_each_molecule": 1.0, "mean_Å": 1.67}}, "share_of_the_face_hidden_from_above": 0.79, "widest_opening_from_above_Å": 3.2, "widest_opening_with_one_missing_Å": 5.1, "face's_protons_left_in_the_cell": {"O–H": 2}, "energy_of_adding_the_first_eV": {"r²SCAN+rVV10": -1.06, "rev-vdW-DF2": -0.97, "optB88-vdW": -1.11, "HSE06-D3(BJ)": -1.12, "ωB97M-V": -1.06, "spread": "0.15 eV (14%)"}, "loss_by_heat": {"equation": "C₃H₉OSi* + H* → C₃H₁₀OSi", "doubts": ["Some of these results are doubtful; see the notes after them."], "reaction_energy_with_the_by_product_in_the_gas_eV": {"r²SCAN+rVV10": 2.16, "rev-vdW-DF2": 1.95, "optB88-vdW": 2.21, "HSE06-D3(BJ)": 2.31, "ωB97M-V": 2.17, "spread": "0.36 eV (17%)"}, "vibrations": "calculated and estimated", "log10_rate_per_molecule_per_second": {"r²SCAN+rVV10": [-5.6, -1.4, 1.1], "rev-vdW-DF2": [-3.7, -0.4, 1.9], "optB88-vdW": [-6.0, -1.5], "HSE06-D3(BJ)": [-7.2, -2.5, 0.2], "ωB97M-V": [-5.7, -1.7, 0.8]}, "notes_on_the_results": {"doubts": ["Its top has no imaginary vibration among the atoms that were moved, so it's very flat, or needs more of the face to move.", "A path with a saddle 0.28 eV lower was passed over, for its poorer product or its other stages.", "The step C₃H₉OSi* + H* → C₃H₁₀OSi uses up a cell's 2 remaining acidic H, so by itself it can take at most 2 of its 4 molecules, and only thins the layer.", "The layer is crowded, in that its weakest molecule gains 0.4 eV less than a lone one in r²SCAN+rVV10. Any one molecule's loss can relieve that, so a fast loss may only thin the layer."]}}, "loss_by_H₂": {"equation": "C₃H₉Si* + H₂ → C₃H₁₀Si + H*", "doubts": ["Some of these results are doubtful; see the notes after them."], "reaction_energy_with_the_by_product_in_the_gas_eV": {"rev-vdW-DF2": 1.13, "optB88-vdW": 1.4, "HSE06-D3(BJ)": 1.21, "ωB97M-V": 1.29}, "vibrations": "calculated", "log10_rate_per_molecule_per_second": {"rev-vdW-DF2": [-24.9, -19.4, -15.7], "optB88-vdW": [-25.6, -20.0, -16.1], "HSE06-D3(BJ)": [-25.7, -16.2], "ωB97M-V": [-27.4, -21.4, -17.4]}, "notes_on_the_results": {"doubts": ["The layer is crowded, in that its weakest molecule gains 0.4 eV less than a lone one in r²SCAN+rVV10. Any one molecule's loss can relieve that, so a fast loss may only thin the layer."]}}}}, "precursor_on_a_full_layer": {"Cu(111)": "It wasn't calculated, since this layer isn't shown to stay at any of these temperatures, by any of the methods."}, "precursor_on_a_layer_with_one_molecule_missing": {"Cu(111)": "It wasn't calculated, since this layer isn't shown to stay at any of these temperatures, by any of the methods."}}